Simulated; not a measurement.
{"formula": "Ba2Ca4N", "space_group": "I4/mmm", "property": "electric field gradients and quadrupole couplings", "method": {"name": "r²SCAN", "program": "dft", "known_error": "These runs use the DFT code's usual PAW data, as the ground state did."}, "notes": ["The gradients are for atoms at rest. Vzz is the tensor's principal value of largest size. A coupling is the size of eQVzz/h, for the isotope's tabulated quadrupole moment Q (Stone, IAEA, INDC(NDS)-0833, 2021). A site's number counts its element's sites in the structure's order.", "The gradients are those of the magnetic state, whose order, uneven filling of the orbitals or slight distortion can give a site a gradient or an asymmetry that the structure's symmetry forbids. Where it makes a site's atoms differ, the largest is given. An NQR line leaves out the hyperfine field of that order, which would split it."], "caution": "Some of these results are doubtful; see the notes after them.", "structure": {"cell": {"a": 4.992, "c": 23.464}, "sites": [["Ba", "4e", 0, 0, 0.3136], ["Ca", "4c", 0, 0.5, 0], ["Ca", "4e", 0, 0, 0.1006], ["N", "2a", 0, 0, 0]], "relaxed_in": "r²SCAN", "starting_structure": "a calculated one from the Alexandria database"}, "values": {"sites": {"Ba": {"Vzz_1e21_V_per_m2": -2.25, "asymmetry": 0.0, "isotope": "137Ba", "quadrupole_coupling_size_MHz": 12.9, "highest_NQR_line_MHz": 6.43}, "Ca1": {"Vzz_1e21_V_per_m2": -8.42, "asymmetry": 0.0, "isotope": "43Ca", "quadrupole_coupling_size_MHz": 8.31, "highest_NQR_line_MHz": 1.78}, "Ca2": {"Vzz_1e21_V_per_m2": -5.84, "asymmetry": 0.0, "isotope": "43Ca", "quadrupole_coupling_size_MHz": 5.76, "highest_NQR_line_MHz": 1.23}, "N": {"Vzz_1e21_V_per_m2": -1.23, "asymmetry": 0.0, "Vzz_axis": "along c (towards a neighbouring Ca)", "isotope": "14N", "quadrupole_coupling_size_MHz": 0.608, "highest_NQR_line_MHz": 0.456}}}, "ground_state": {"method": "r²SCAN", "program": "dft", "energy_above_hull_meV_per_atom": null, "magnetic_order": "antiferromagnetic"}, "notes_on_the_results": {"notes": ["At Ba, Ca1 and Ca2, a coarser mesh of k-points may change the gradient by up to a quarter, or by 0.04 × 10²¹ V/m² where it is small.", "The remaining notes are on the crystal's structure and ground state.", "Only some starts reach its moments, and DFT often gives such a metal moments that the real one lacks, so this one's may not be real.", "We don't give the energy above the hull, which is in doubt."]}, "run_times": {"this_property": ["r²SCAN single point with electric field gradients (14 atoms, 324 k-points, spin-polarised): 4.5 min on 4 vCPUs (Intel Xeon).", "r²SCAN single point with electric field gradients on a coarser k-mesh as a check (14 atoms, 196 k-points, spin-polarised): 92 s on 4 vCPUs (Intel Xeon).", "Together these used 24 vCPU-minutes."]}}